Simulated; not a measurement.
{"formula": "Sc2Ge2O7", "space_group": "C2/m", "property": "Seebeck coefficient against doping and temperature", "of": {"carriers": "electrons"}, "method": {"name": "Boltzmann equation at a constant relaxation time, on r²SCAN's bands with spin–orbit coupling", "program": "The DFT code and BoltzTraP2 26.3.1", "known_error": "In our only tests with gaps over 1 eV in r²SCAN, on three oxides and TiCoSb, whose gaps reach 2.2 eV, it fell short of all 14 measured coefficients, typically by a third."}, "notes": ["BoltzTraP2 interpolated the bands from 275 k-points that symmetry leaves distinct, and misses further points near the edges by about 1 meV.", "Each mass is that of one parabolic band with as many electrons and the same conductivity or Seebeck coefficient.", "The values without an axis are for grains of all orientations side by side. In so low a symmetry the axes are the conductivity's principal ones, which are found anew at each doping and temperature.", "While one sign of carrier conducts, the coefficient depends on how the relaxation time changes with energy, and not on its length. The second set of values has scattering in proportion to the density of states, which in doped crystals missed measurements by more, nearly always falling short, and sometimes had the wrong sign.", "Doping only moves the Fermi level in the static crystal's bands, which is crude at 10²¹ per cm³. Phonon drag and polarons are left out, and whether the crystal can be so doped or so heated isn't calculated.", "The remaining notes are on the crystal's structure and ground state.", "The gap in r²SCAN is typically 20 to 30% too narrow, by our tests."], "values": {"net_doping_per_cm3": [1e+18, 1e+19, 1e+20, 1e+21], "seebeck_coefficient_microvolt_per_K": {"300 K": [-625, -427, -236, -90], "600 K": [-727, -529, -334, -157], "900 K": [-786, -587, -390, -202]}, "seebeck_coefficient_with_scattering_by_density_of_states_microvolt_per_K": {"300 K": [-570, -372, -184, -42], "600 K": [-658, -460, -264, -89], "900 K": [-712, -514, -317, -131]}, "seebeck_coefficient_by_axis_microvolt_per_K": {"best conducting": {"300 K": [-610, -412, -219, -71], "600 K": [-698, -500, -305, -178], "900 K": [-801, -603, -408, -225]}, "second": {"300 K": [-637, -440, -248, -110], "600 K": [-760, -561, -364, -133], "900 K": [-766, -567, -367, -172]}, "third": {"300 K": [-643, -446, -255, -95], "600 K": [-734, -536, -340, -157], "900 K": [-788, -589, -392, -202]}}, "conductivity_over_relaxation_time_1e18_per_ohm_m_s": {"300 K": [0.011, 0.11, 1.1, 10], "600 K": [0.01, 0.1, 1.0, 9.3], "900 K": [0.0087, 0.087, 0.87, 8.1]}, "conductivity_over_relaxation_time_by_axis_1e18_per_ohm_m_s": {"best conducting": {"300 K": [0.016, 0.16, 1.6, 12], "600 K": [0.012, 0.12, 1.2, 11], "900 K": [0.01, 0.1, 1.0, 10]}, "second": {"300 K": [0.0084, 0.084, 0.85, 9.8], "600 K": [0.0094, 0.094, 0.94, 9.1], "900 K": [0.0086, 0.086, 0.85, 7.2]}, "third": {"300 K": [0.0081, 0.082, 0.83, 9.2], "600 K": [0.0084, 0.084, 0.84, 8.1], "900 K": [0.0075, 0.075, 0.74, 7.0]}}, "fermi_level_above_the_conduction_band_bottom_eV": {"300 K": [-0.12, -0.06, 0.0, 0.12], "600 K": [-0.31, -0.19, -0.06, 0.09], "900 K": [-0.52, -0.34, -0.16, 0.05]}, "conductivity_mass_in_electron_masses": {"300 K": [2.6, 2.6, 2.6, 2.7], "600 K": [2.8, 2.8, 2.8, 3.0], "900 K": [3.2, 3.2, 3.2, 3.5]}, "seebeck_mass_in_electron_masses": {"300 K": [2.8, 2.8, 2.8, 3.2], "600 K": [3.1, 3.1, 3.1, 3.3], "900 K": [3.2, 3.2, 3.2, 3.3]}, "highest_power_factor_over_relaxation_time_1e10_W_per_m_K2_s": {"300 K": 8.4, "600 K": 23, "900 K": 33}, "doping_at_that_power_factor_per_cm3": {"300 K": 1e+21, "600 K": 1e+21, "900 K": 1e+21}, "seebeck_coefficient_at_that_power_factor_microvolt_per_K": {"300 K": -90, "600 K": -157, "900 K": -202}, "with_a_coefficient_of_at_least_100_microvolt_per_K": {"highest_power_factor_over_relaxation_time_1e10_W_per_m_K2_s": {"300 K": 8.4}, "doping_at_that_power_factor_per_cm3": {"300 K": 8e+20}, "seebeck_coefficient_at_that_power_factor_microvolt_per_K": {"300 K": -101}}, "gap_of_these_bands_eV": 5.07}, "structure": {"cell": {"a": 6.567, "b": 8.7, "c": 4.921, "beta": 102.69}, "sites": [["Sc", "4g", 0, 0.3094, 0], ["Ge", "4i", 0.2368, 0, 0.4037], ["O", "2c", 0, 0, 0.5], ["O", "4i", 0.4128, 0, 0.7295], ["O", "8j", 0.2382, 0.1669, 0.2045]], "relaxed_in": "r²SCAN", "starting_structure": "a calculated one from the Open Quantum Materials Database"}, "ground_state": {"method": "r²SCAN", "program": "dft", "energy_above_hull_meV_per_atom": 10, "magnetic_order": "none"}, "notes_on_the_results": {"notes": ["The bands have a gap of 5.07 eV, against a gap of 5.07 eV without spin–orbit coupling.", "Within 0.3 eV of their bottom, the conduction bands have minima at the zone-boundary point k = (0, 1, 0) (one valley), at Γ (one valley, 0.10 eV higher) and at a point near k = (0.68, 0.01, 0.18) (2 valleys, 0.27 eV higher). Here k is in the reciprocal axes of the conventional cell. Valleys with a barrier of under 15 meV between them count as one.", "The highest power factor is sought among the dopings of 10¹⁷ to 10²¹ per cm³ that give the coefficient the carriers' own sign, and leave the Fermi level within 0.5 eV of the gap. At 300, 600 and 900 K it is still rising at one of those limits. At 300 K its coefficient is under 100 μV/K in size, so the carriers' own conduction of heat would leave a poor thermoelectric.", "The remaining notes are on the crystal's structure and ground state.", "The crystal lies 10 meV per atom above another structure of this formula, one from the Materials Project in space group Fd-3m."]}, "run_times": {"this_property": ["r²SCAN+SOC single point with band energies, 3 runs (11 atoms, 80 k-points): from 11 s (bands at 5 k-points) to 1.8 min (bands at 226 k-points) on 16 vCPUs, summing to 2.5 min.", "BoltzTraP2, band interpolation and Boltzmann transport (11 atoms, 14 bands, 275 irreducible k-points): 8 s on 4 vCPUs (AMD EPYC).", "BoltzTraP2, band interpolation and search for valleys (11 atoms, 14 bands, 275 irreducible k-points): 4 s on 4 vCPUs (AMD EPYC).", "Together these used 41 vCPU-minutes."]}}